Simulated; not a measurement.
{"film": "amorphous In–Zn oxide (In:Zn = 1:5)", "defect": "an oxygen vacancy", "series": "Oxygen vacancies in amorphous In–Zn oxide (In:Zn = 1:5), from site to site", "method": "Plane-wave PAW DFT in our DFT code, at the one k-point (¼, ¼, ¼) and at the film's own fixed lattice. r²SCAN found the structures, with the middle of a smooth cutoff at 330 eV in the searches and then at 540 eV. HSE06, DD-PBE0 and HISS are single points at those structures, at 510 eV. DD-PBE0 has 1/ε∞ = 0.253 of exact exchange, by the film's calculated ε∞, and HISS is a double range-separated hybrid. An even number of electrons was relaxed without spin, and then tested for a lower magnetic state in r²SCAN, but in the hybrids only at saddles with a narrow gap. \"HSE06, relaxed\" is no single point, but has each structure converged again in HSE06. At each charge DFT relaxed starting structures about the site, and for a full shell that stayed there a learned potential proposed more. The lowest form at the site was taken, which needn't be the lowest in the cell. Where hops were searched, it then settled, step by step, into any lower minimum that it reaches with its electrons kept, either over less than 0.2 eV or, if that minimum is no hop away, by a way no higher than its lowest hop. Values are for the settled form unless they say otherwise. A vacancy lies at that O site of the perfect film which is left over when all O are matched to those by the least movement, so it can move while trapped electrons stay on some of the same metals. An ionised one often settles at another site, and its main level then includes that move. Annealing, which wasn't done, would let an ionised one find lower sites and the glass close up further about it, and so raise its levels. A formation energy has the Fermi level at the conduction edge, counts O from ½O₂ and H from ½H₂ at rest, and has Kumagai and Oba's correction for a charge's images. A level (q/q′) is the Fermi level at which those charges tie. Levels are counted from the same method's conduction edge in the perfect cell, with its atoms at rest, so a negative one is in the gap and a positive one in the band. That edge is at Γ, from a 2×2×2 mesh. Electrons that spread over more than a quarter of the atoms are the band's, and give no value. Atoms' shares and charges, lengths and harmonic wavenumbers are r²SCAN's. A free energy adds the ideal gas and three modes for each atom that comes or goes, and no other change in the film's vibrations or edges. To see whether the glass itself had relaxed, each full shell's form was undone, with any missing O put back in the best of up to 25 holes. A form one hop away wasn't, and may include such a gain. It's the end of one of the lowest few hops, and others may end lower. In, Ga and Zn count as bonded to O within 2.65, 2.35 and 2.5 Å, and to H within 2.45, 2.2 and 2.25. A bond to O is broken or made if it passes that by 0.15 Å on both sides. Coordinates are in Å from the O, the vacant site, the H or the middle of two H.", "film's_making": "The film is modelled by 6 cubic, periodic and stoichiometric cells of 150 atoms, with no surface and no hydrogen of their own. A learned potential cooled each from a melt, at 30 K/ps from 1,900 to 700 K, at no pressure. Most compositions were cooled more slowly, but those like this one then tend to crystallise. 2 more of this film's cells were dropped for beginning to crystallise. r²SCAN relaxed the cells to zero pressure, though a cube keeps a shear stress of about 1 GPa, and aged them: it put a vacancy (neutral, and +2) or a proton at each O, or a hydride beside each metal atom, relaxed, undid that and relaxed again, and kept any form that was over 0.04 eV lower with no O–O or metal–metal bond. A wider search can still find lower ones. A sputtered or ALD film isn't made so, and its structure may differ.", "known_errors": "At 34 sites r²SCAN's search was repeated with twice the effort and another seed. Of their 60 forms, 49 kept their energy within 0.05 eV. Seven came out lower, by up to 0.4 eV (about 30% of r²SCAN's gap), and four higher, by up to 0.75. Forms in five compositions were relaxed again in cells eight times as large, in r²SCAN at the lower cutoff and with no new search. Some bare vacancies then gave their electrons to the band, and fell by 0.4 to 1.5 eV (30% of r²SCAN's gap or more), so the small cell can hold forms that a film wouldn't. They were all three neutral ones whose filled level lay within 0.3 eV of the conduction edge, three of 13 from there to 0.7, and seven of nine at +1 within 0.6, but none of 13 deeper forms. With electrons kept at the defect, 39 levels moved by 0.05 eV (root mean square; 4% of that gap), and 81 formation energies by 0.06, but 20 others, in which more than five atoms move over 0.5 Å, by 0.18 (15%). At the same structures, 16 r²SCAN levels differed in VASP by 0.04 eV, and 40 formation energies by 0.07 (root mean squares; 3 and 5% of the gap). From each method's conduction edge, 29 levels lay on average 0.57 eV higher in r²SCAN than in the RPA with G₀W₀'s edge, and 0.40 higher in HSE06 (19 and 14% of G₀W₀'s gap). DD-PBE0's and HISS's differed from the RPA's by 2 and 5% of it (root mean squares), though their gaps are 17% wider. Where the ionised vacancy barely stays at its site, how far it settles depends on the search. ", "lab_check": "We found no measured thermodynamic level or formation energy of this defect in an amorphous film, so those and their trends with composition are unchecked. In crystalline ZnO, each method makes the vacancy deep, with no stable +1 charge, as is observed. Its filled level's depth there was 32% (1.0 eV) less than its absorption peak's energy in HSE06, which misses our bar of 0.8 eV, and 9 to 11% less in DD-PBE0 and HISS. With no bar set, 53 neutral vacancies' filled levels in amorphous InGaZnO₄ were compared with the mean optical depths of states in two sorts of transistor, which were put down to vacancies only by comparison with DFT. On average HSE06's were 17 and 31% too shallow, DD-PBE0's 36 and 13% too deep, and HISS's within 15%. HSE06's gap of amorphous InGaZnO₄ is 21% under measured ones, and DD-PBE0's and HISS's are 8 to 9% over.", "cell": {"atoms": "In12 Zn60 O78", "side_Å": 12.18, "film's_density_g/cm³": 5.92}, "site": "cell 5, site 147 (In2Zn2), an O that was chosen at random, apart from its cell's others", "that_O_in_the_perfect_film": {"its_metals_(and_how_many_O_each_has)": "Zn at 2.00 Å (4 O), Zn at 2.11 Å (4 O), In at 2.15 Å (6 O), In at 2.21 Å (5 O)", "Bader_charge_e": -1.29, "electron's_potential_energy_over_the_mean_at_O_eV": 0.19, "atoms_within_3.5_Å_xyz": "O 0.00 0.00 0.00; Zn -0.51 0.20 -1.92; Zn -0.17 2.11 0.06; In -1.31 -0.71 1.55; In 1.68 -1.36 0.49; O 0.66 -1.23 2.36; O -0.51 2.18 -1.85; O 1.77 2.36 0.51; O -1.90 -2.43 0.34; O -2.85 0.62 1.08; O 0.92 -0.57 -2.97; O -2.50 0.01 -1.98; O 1.12 -2.89 -0.88; O 3.18 -0.57 -0.72"}, "cell's_gap_eV": {"r²SCAN": 1.04, "HSE06": 2.18, "DD-PBE0": 2.9, "HISS": 3.08, "HSE06, relaxed": 2.22}, "calculated_static_permittivity_in_the_correction": 12.1, "charges": [{"charge": "+2", "starting_structures": "28", "film's_change": {"furthest_move": "O by 0.98 Å", "move_over_0.5_Å": "1 O and 3 Zn", "bonds_broken": "1 In–O and 1 Zn–O", "bonds_made": "2 Zn–O"}, "atoms_within_3.5_Å_xyz": "O 1.29 1.53 0.35; O 0.49 -1.00 2.07; In 1.88 -1.40 0.61; In -1.55 -0.82 1.76; Zn -0.68 0.33 -2.53; Zn -0.33 2.61 -0.20; O -0.58 2.19 -2.03; O -1.89 -2.43 0.35; O 1.15 -2.78 -0.80; O 0.97 -0.51 -2.94; O -2.86 0.63 1.14; O -2.54 0.04 -2.00; O 3.26 -0.63 -0.68; Zn 1.00 2.56 2.00", "formation_energy_eV": {"r²SCAN": 2.53, "HSE06": 2.69, "DD-PBE0": 3.34, "HISS": 3.73, "HSE06, relaxed": 2.72}, "of_which_the_images'_correction_in_r²SCAN_eV": 0.43}, {"charge": "+1", "starting_structures": "3, of which 3 gave electrons to the conduction band", "no_form": "r²SCAN found none here, and the hybrids weren't tried."}, {"charge": "0", "starting_structures": "33, of which 11 gave electrons to the conduction band", "trapped_electrons": {"of_the_highest_filled_level": "In with 3 O has 20% (and gains 0.78 e), Zn with 3 O has 14% (and gains 0.30 e)", "closest_of_those_metals": "In–Zn at 2.68 Å, against 3.68 in the perfect film"}, "film's_change": {"furthest_move": "In by 0.97 Å", "move_over_0.5_Å": "1 In and 1 Zn", "bonds_broken": "1 In–O and 1 Zn–O", "bonds_made": "1 Zn–O"}, "atoms_within_3.5_Å_xyz": "In -0.97 -0.37 0.69; Zn -0.50 0.28 -1.87; O 0.63 -0.94 2.01; In 1.95 -1.53 0.55; Zn -0.30 2.70 -0.15; O 1.61 2.30 0.39; O -0.54 2.22 -1.99; O -2.80 0.55 1.01; O -1.90 -2.37 0.29; O 0.92 -0.52 -2.94; O 1.17 -2.90 -0.85; O -2.55 0.05 -2.03; O 3.22 -0.58 -0.74", "trapped_electrons'_Kohn–Sham_level_eV": {"r²SCAN": -0.35, "HSE06": -0.94, "DD-PBE0": -1.61, "HISS": -1.43, "HSE06, relaxed": -1.0}, "formation_energy_eV": {"r²SCAN": 3.4, "HSE06": 3.08, "DD-PBE0": 3.11, "HISS": 3.38, "HSE06, relaxed": 3.08}}], "level_(+2/0)_from_the_conduction_edge_eV": {"r²SCAN": 0.43, "HSE06": 0.2, "DD-PBE0": -0.12, "HISS": -0.18, "HSE06, relaxed": 0.18}, "stable_charge_at_the_conduction_edge,_before_any_hop": {"r²SCAN": "+2", "HSE06": "+2", "DD-PBE0": "0", "HISS": "0", "HSE06, relaxed": "+2"}, "those_methods_agree_on_it": false, "note_on_the_runs": "A run of rough relaxations has up to four, with the time of all and the steps of the longest.", "run_times": ["rough r²SCAN relaxations of a search, in our DFT code, 28 runs (149 to 150 atoms): 45 to 494 s each on 8 vCPUs (AMD EPYC).", "relaxations with a learned potential, and not DFT, 2 runs (149 atoms): 6 s each on one shared H100.", "r²SCAN relaxation and single point, in our DFT code, 3 runs (149 to 150 atoms): 114 to 150 s each on 8 vCPUs (AMD EPYC).", "single points in HSE06, DD-PBE0, HISS, with the search for lower states, in our DFT code, 3 runs (149 to 150 atoms): 31 to 44 s each on one H200.", "HSE06 relaxation and single point, in our DFT code, 3 runs (149 to 150 atoms): 16 to 21 s each on one H200.", "the molecule O₂ in each method, in our DFT code (2 atoms): 44 s on one H200.", "r²SCAN force constants by finite differences, in our DFT code (150 atoms): 129 s on 8 vCPUs (AMD EPYC).", "single points in r²SCAN, HSE06, DD-PBE0, HISS, with the search for lower states, in our DFT code (150 atoms): 86 s on one H200.", "single points in HSE06, with the search for lower states, in our DFT code (150 atoms): 28 s on one H200."]}